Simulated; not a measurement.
{"formula": "HfNBr", "space_group": "Pmmn", "property": "Bader charges", "method": {"name": "r²SCAN+rVV10, with Bader's analysis of the density", "program": "our DFT code", "known_error": "In our tests on over 100 crystals, our DFT code's and VASP's mean charges of an element differed by 0.01 e in the median, and by about 0.3 e at most, in perchlorates, where our DFT code's match a calculation with all the electrons."}, "notes": ["A Bader charge is not an oxidation state: in a salt it's usually smaller, and in an alloy it also counts how the atoms share the space.", "Our own script averages the atoms' charges, and gives any maximum of the density on a bond between two like atoms of a non-metal or metalloid to those atoms.", "The values leave out spin–orbit coupling.", "The remaining notes are on the crystal's structure and ground state.", "A real form can lie above another if it is made at high pressure or temperature. DFT can also misrank two forms, as r²SCAN puts rutile above anatase, and hcp Co above bcc.", "The gap in r²SCAN+rVV10 is typically 20 to 30% too narrow, by our tests."], "structure": {"origin_choice": 2, "cell": {"a": 3.558, "b": 4.099, "c": 8.638}, "sites": [["Hf", "2a", 0.25, 0.25, 0.0998], ["N", "2b", 0.25, 0.75, 0.0354], ["Br", "2b", 0.25, 0.75, 0.6605]], "relaxed_in": "r²SCAN+rVV10", "starting_structure": "a measured one from the Crystallography Open Database"}, "values": {"mean_charges_e": {"Hf": 2.41, "N": -1.76, "Br": -0.66}, "mean_basin_volumes_Å3": {"Hf": 11.4, "N": 15.0, "Br": 36.6}}, "ground_state": {"method": "r²SCAN+rVV10", "program": "our DFT code", "energy_above_hull_meV_per_atom": 22, "magnetic_order": "none"}, "notes_on_the_results": {"notes": ["The remaining notes are on the crystal's structure and ground state.", "The crystal lies 22 meV per atom above another structure of this formula, one from the Materials Project in space group R-3m."]}, "run_times": {"this_property": ["Our DFT code, r²SCAN+rVV10 single point with Bader charges (6 atoms, 336 k-points): 16 s on 4 vCPUs (Intel Xeon)."]}}